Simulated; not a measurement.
{"formula": "Al2GeO5", "space_group": "Cmcm", "property": "lattice thermal conductivity", "of": {"temperature_K": 600}, "method": {"name": "the phonons' Boltzmann equation with three-phonon, four-phonon and isotope scattering, and wave-like tunnelling between branches, on forces from r²SCAN", "program": "The DFT code, phono3py 4.13 and FourPhonon 1.3, with our own scripts for the force constants", "known_error": "In our test of r²SCAN near 300 K on 7 crystals with such strongly damped phonons, it was typically a factor of 1.4 from the measured value, and mostly too low."}, "notes": ["The crystal is taken as perfectly ordered, and any mixing of its elements on one kind of site, as in a solid solution, would usually lower the conductivity, and greatly if their masses differ widely.", "The conductivity is a mean over directions, for the perfect lattice as it is at 0 K, whether or not that survives to this temperature.", "The force constants were fitted to the forces in 86 randomly displaced supercells, with Born charges found by perturbation theory with r²SCAN.", "The strongest bonds set the cubic forces' share, which says little of a loosely held atom.", "The carriers' medians are weighted by the heat that each mode carries, and that of the free path needn't be the product of the other two. These medians follow whichever modes still carry the heat, so more scattering can raise them.", "Branches are counted from the lowest at each wavevector.", "The phonons' mesh has 550 wavevectors, and a listed mode's share of the heat is that of all its equivalent wavevectors together. The modes nearest Γ also stand for the longer waves that the mesh misses, so their shares, and those of the lowest frequencies, depend on the mesh. The four-phonon rates are sampled at random, so the lifetime and share of a mode that is scattered mostly that way can be far off.", "Tunnelling between branches is in the conductivity, and is left out of the shares of the heat and of the medians.", "An element's sites are numbered in the order in which the structure lists them.", "Wavevectors q are in the reciprocal axes of the conventional cell.", "The remaining notes are on the crystal's structure and ground state.", "The gap in r²SCAN is typically 20 to 30% too narrow, by our tests."], "caution": "Some of these results are doubtful; see the notes after them.", "structure": {"cell": {"a": 3.58, "b": 9.339, "c": 9.429}, "sites": [["Al", "8f", 0, 0.1371, 0.0617], ["Ge", "4c", 0, 0.8165, 0.25], ["O", "4c", 0, 0.2464, 0.25], ["O", "8f", 0, 0.0497, 0.6145], ["O", "8f", 0, 0.3121, 0.5782]], "relaxed_in": "r²SCAN", "starting_structure": "a calculated one from the Alexandria database"}, "values": {"conductivity_W_per_m_K": 5.4, "conductivity_by_axis_W_per_m_K": {"a": 5.4, "b": 5.3, "c": 5.4}, "isotopically_pure_conductivity_W_per_m_K": 5.4, "conductivity_in_100_nm_grains_W_per_m_K": 4.1, "conductivity_by_axis_within_one_100_nm_grain_W_per_m_K": {"a": 4.2, "b": 3.7, "c": 4.4}, "frequency_below_which_heat_is_carried_in_100_nm_grains_cm-1": {"50%": 128, "90%": 527}, "percent_of_heat_by_the_lowest_three_branches_in_100_nm_grains": 56, "lattice_thermal_diffusivity_mm2_per_s": 1.4, "isochoric_heat_capacity_MJ_per_m3_K": 3.73, "heat_carriers": {"median_free_path_nm": 24, "median_speed_km_per_s": 4.5, "median_lifetime_ps": 4.0, "percent_of_heat_capacity_that_carries_half_the_heat": 0.3}, "frequency_below_which_heat_is_carried_cm-1": {"50%": 93, "90%": 441}, "percent_of_heat_by_frequency_cm-1": {"0 to 100": 55, "100 to 200": 24, "200 to 300": 6, "300 to 400": 5, "400 to 500": 4, "500 to 600": 4, "over 600": 4}, "percent_of_heat_by_branch": {"1": 22, "2": 30, "3": 17, "4": 4, "5": 4, "6": 2, "7 to 48": 21}, "modes_that_carry_the_most_heat": [{"branch": 2, "at": "q = (0, 1/5, 0)", "equivalent_wavevectors": 2, "frequency_cm-1": 33, "speed_km_per_s": 4.5, "lifetime_ps": 120, "percent_of_heat": 9.3}, {"branch": 1, "at": "q = (1/11, 0, 0)", "equivalent_wavevectors": 2, "frequency_cm-1": 39, "speed_km_per_s": 4.6, "lifetime_ps": 60, "percent_of_heat": 6.5}, {"branch": 2, "at": "q = (0, 0, 1/5)", "equivalent_wavevectors": 2, "frequency_cm-1": 42, "speed_km_per_s": 5.8, "lifetime_ps": 37, "percent_of_heat": 5.0}, {"branch": 1, "at": "q = (0, 1/5, 1/5)", "equivalent_wavevectors": 4, "frequency_cm-1": 53, "speed_km_per_s": 5.3, "lifetime_ps": 18, "percent_of_heat": 3.5}, {"branch": 3, "at": "q = (1/11, 1/5, 0)", "equivalent_wavevectors": 4, "frequency_cm-1": 97, "speed_km_per_s": 8.3, "lifetime_ps": 5.6, "percent_of_heat": 3.0}, {"branch": 2, "at": "q = (1/11, 0, 0)", "equivalent_wavevectors": 2, "frequency_cm-1": 49, "speed_km_per_s": 5.5, "lifetime_ps": 16, "percent_of_heat": 2.4}, {"branch": 3, "at": "q = (1/11, 0, 1/5)", "equivalent_wavevectors": 4, "frequency_cm-1": 107, "speed_km_per_s": 9.0, "lifetime_ps": 3.8, "percent_of_heat": 2.4}, {"branch": 3, "at": "q = (1/11, 0, 0)", "equivalent_wavevectors": 2, "frequency_cm-1": 75, "speed_km_per_s": 8.6, "lifetime_ps": 5.6, "percent_of_heat": 2.1}], "heat_capacity_weighted_anharmonic_linewidth_percent_of_frequency": 7.1, "cubic_forces_at_classical_thermal_displacements_percent_of_harmonic": 16, "four_phonon_percent_of_heat_carrying_phonons_scattering": 16, "tunnelling_percent_of_conductivity": 24}, "ground_state": {"method": "r²SCAN", "program": "dft", "energy_above_hull_meV_per_atom": 58, "magnetic_order": "none"}, "notes_on_the_results": {"notes": ["The conductivity would be 16% higher without four-phonon scattering, and unchanged in the relaxation-time approximation.", "Our own correction for the longest sound waves, which phono3py's mesh samples poorly, gives 14% of the conductivity.", "The grains' walls are taken to scatter every phonon. The conductivity in grains includes 1.3 W/(m K) of tunnelling, which was calculated again with the walls' scattering added to the modes' widths. The values by axis within one grain include tunnelling.", "Tunnelling isn't calculated again for the mean values without four-phonon scattering and with one isotope of each element, but is held at 1.3 W/(m K).", "By the fitted force constants, the lowest optical mode at Γ is 162 cm⁻¹, moving the atoms mostly along a, with 81% of its kinetic energy on Ge and 14% on O; and the lowest mode of the waves that double the cell, at q = (0, 0, 1/2), is 78 cm⁻¹, moving the atoms mostly along b, with 38% of its kinetic energy on Ge, 37% on O (16% on O3 and 14% on O2) and 25% on Al. A mode can be low because its atoms are heavy, so these shares needn't show which atom is held most loosely.", "At 600 K its phonons are strongly damped. Heat then also shifts their frequencies, which is left out, and can change the value by a third or more.", "A separate calculation of its harmonic spectrum, by frozen waves, found no imaginary mode at its own wavevectors.", "The remaining notes are on the crystal's structure and ground state.", "The crystal lies 58 meV per atom above another structure of this formula, one built by analogy with a form of Al₂SiO₅, in space group P-1."]}, "run_times": {"this_property": ["Drawing of randomly displaced supercells: 3 s on 4 vCPUs (AMD EPYC).", "r²SCAN single point, 52 runs: from 5 s (64 atoms, 8 k-points) to 12 s (80 atoms, 2×2×2 k-mesh) on 16 vCPUs (AMD EPYC), summing to 7.8 min.", "r²SCAN single point, 38 runs: from 14 s (48 atoms, 8 k-points) to 24 s (48 atoms, 12 k-points) on 4 vCPUs (AMD EPYC), summing to 12 min.", "r²SCAN DFPT permittivity and Born charges with their ground state (16 atoms, 80 k-points, further k-points of its own for the field's response): 10 s on 16 vCPUs (AMD EPYC).", "phono3py and FourPhonon, phonon Boltzmann transport with three-phonon scattering and randomly sampled four-phonon processes, after a fit of force constants to given forces (16 atoms, 550 three-phonon q-points): 4.6 min on 16 vCPUs (AMD EPYC).", "Together these used 4.2 vCPU-hours."]}}